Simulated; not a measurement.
{"material": "amorphous Mg₀.₈La₀.₂O₁.₁ on 4H-SiC", "family": "amorphous insulators on GaN and silicon carbide", "design": {"channel": "4H-SiC", "host": "Mg", "guest": "La", "share": 0.2, "nitrogen": 0}, "what": "one cell of amorphous Mg₀.₈La₀.₂O₁.₁", "formula": "La12Mg48O66", "method": "Quenched from the melt with the learned potential PET-MAD, which also gave the vibrations, and relaxed with its cell in r²SCAN (our DFT code). The gap with vibrations is from one snapshot, so its difference from the gap at rest is noisy. A gap is at Γ. It passes over one filled level for every 20 anions, and up to as many empty ones that are spread over fewer than ten atoms. The optical permittivity is from r²SCAN in VASP.", "check_against_measurements": {"summary": "Barriers for holes were compared with 18 photoemission values from three groups, mostly of simple oxides on GaN. A change of insulator within one group's values was 0.63 eV off, against 1.03 eV for predicting no change, but among the metal oxides alone it was hardly better than predicting no change. Barriers for electrons failed the same check (1.6 eV off, no better than no change), and oxynitrides, the interface's own dipole and the other properties are unchecked.", "properties": {"barrier for holes": {"bar": "missed, with an error in a change of 0.63 eV, where 0.5 was allowed and predicting no change gives 1.03", "least_change_taken_as_resolved": "0.65 eV"}}, "failed": {"barrier for electrons": "an error in a change of 1.63 eV, against a bar of 0.50 and 1.60 for predicting no change"}}, "known_limit": "Against 12 measured cases on GaN and SiC, ten of this method's conduction edges were within about 0.8 eV, as often high as low. MgO's was about 3 eV too low, and that of an oxide of Al and Ti 1.5 eV too high. So a change in the barrier for electrons between insulators was no better than predicting none.", "caveats": ["By our own rule, a cell is partly crystallised if its cations' strongest Bragg peak is over half a perfect crystal's. Glassy ones have 0.15 to 0.4 of it, and some lie between.", "The hybrid's gaps of these glasses can miss those of real films by about 2 eV either way. Silica's is 9.9 eV against a measured 8.9 (Afanas'ev and Stesmans, 2000), and MgO's barriers on GaN are 2.3 eV for holes and 0.1 for electrons, against a measured 1.2 and 2.8 (Supardan and colleagues, 2019)."], "quench_ps": 14.1, "partly_crystallised": false, "density_g_cm3": 3.897, "optical_permittivity_zz": 3.282, "gap_ev": {"r2scan": 3.584, "hse06": 4.51, "dielectric_dependent_pbe0": 5.735, "dielectric_dependent_pbe0_with_vibrations": 5.493}, "cations": {"La": {"anions_around": 6.417, "median_bond_angstrom": 2.461}, "Mg": {"anions_around": 4.5, "median_bond_angstrom": 2.014}}, "largest_force_left_ev_angstrom": 0.055, "structure_from_learned_potential": {"lattice_angstrom": [[11.819, 0.0, 0.0], [0.0, 11.819, 0.0], [0.0, 0.0, 11.819]], "sites_fractional": [["Mg", 0.9457, 0.5315, 0.6381], ["Mg", 0.7428, 0.8558, 0.8069], ["Mg", 0.9805, 0.3333, 0.2331], ["O", 0.5572, 0.9999, 0.6416], ["O", 0.6593, 0.3878, 0.345], ["O", 0.1277, 0.8797, 0.5521], ["La", 0.259, 0.8107, 0.3934], ["O", 0.341, 0.9457, 0.5066], ["O", 0.0723, 0.5992, 0.5678], ["O", 0.4361, 0.8055, 0.2973], ["Mg", 0.5409, 0.8365, 0.6966], ["Mg", 0.3072, 0.507, 0.9534], ["O", 0.6243, 0.4253, 0.6834], ["O", 0.217, 0.0141, 0.2861], ["Mg", 0.502, 0.9419, 0.4952], ["Mg", 0.5826, 0.524, 0.011], ["Mg", 0.4218, 0.4008, 0.1528], ["O", 0.1222, 0.2517, 0.7146], ["Mg", 0.4675, 0.768, 0.9057], ["O", 0.592, 0.8938, 0.8637], ["Mg", 0.8169, 0.8639, 0.3359], ["Mg", 0.9214, 0.7709, 0.0948], ["O", 0.8413, 0.55, 0.505], ["Mg", 0.88, 0.0374, 0.1628], ["O", 0.7734, 0.2606, 0.8401], ["O", 0.5634, 0.1688, 0.8779], ["O", 0.2674, 0.0245, 0.9729], ["O", 0.5678, 0.0209, 0.1675], ["Mg", 0.5067, 0.2726, 0.9917], ["O", 0.4584, 0.5906, 0.734], ["O", 0.9115, 0.3692, 0.6552], ["Mg", 0.5221, 0.1536, 0.5722], ["O", 0.0203, 0.9164, 0.0633], ["Mg", 0.7139, 0.1003, 0.8703], ["O", 0.9757, 0.0071, 0.3187], ["Mg", 0.7403, 0.2977, 0.2371], ["O", 0.9019, 0.2842, 0.3823], ["O", 0.539, 0.5284, 0.1853], ["O", 0.7783, 0.0471, 0.0112], ["O", 0.2683, 0.474, 0.1143], ["O", 0.4561, 0.4279, 0.9743], ["La", 0.9973, 0.619, 0.3857], ["Mg", 0.2331, 0.2953, 0.0978], ["O", 0.7144, 0.4991, 0.9047], ["Mg", 0.6223, 0.2723, 0.751], ["Mg", 0.0839, 0.8966, 0.2155], ["Mg", 0.9146, 0.9639, 0.9431], ["Mg", 0.9915, 0.9424, 0.4885], ["O", 0.4378, 0.2563, 0.6738], ["La", 0.7417, 0.3748, 0.5213], ["La", 0.7257, 0.5618, 0.2407], ["Mg", 0.3145, 0.0797, 0.4175], ["O", 0.33, 0.6739, 0.9452], ["O", 0.2864, 0.6968, 0.581], ["Mg", 0.6194, 0.5668, 0.7715], ["Mg", 0.1153, 0.3647, 0.84], ["O", 0.0093, 0.7513, 0.2469], ["O", 0.488, 0.0945, 0.4158], ["La", 0.0588, 0.2833, 0.512], ["O", 0.8399, 0.4005, 0.1553], ["O", 0.7536, 0.1348, 0.2534], ["Mg", 0.6719, 0.1288, 0.1066], ["La", 0.9231, 0.1674, 0.7251], ["O", 0.5698, 0.586, 0.4502], ["O", 0.3855, 0.8351, 0.7667], ["O", 0.3887, 0.2314, 0.1016], ["La", 0.1923, 0.8367, 0.9649], ["La", 0.3716, 0.0255, 0.1438], ["O", 0.3747, 0.4734, 0.5375], ["Mg", 0.0028, 0.2222, 0.9963], ["Mg", 0.4475, 0.6313, 0.5669], ["O", 0.9499, 0.3788, 0.9427], ["O", 0.9706, 0.1775, 0.1475], ["O", 0.049, 0.6518, 0.0186], ["Mg", 0.7768, 0.3519, 0.0004], ["Mg", 0.3139, 0.3461, 0.4504], ["O", 0.5705, 0.6864, 0.0082], ["Mg", 0.1265, 0.6469, 0.1702], ["O", 0.1606, 0.2594, 0.9579], ["Mg", 0.071, 0.6155, 0.858], ["La", 0.3987, 0.6903, 0.1391], ["O", 0.04, 0.4996, 0.2208], ["Mg", 0.1206, 0.7387, 0.6297], ["Mg", 0.3054, 0.6683, 0.765], ["Mg", 0.0922, 0.1273, 0.2535], ["O", 0.8995, 0.8025, 0.4711], ["Mg", 0.8567, 0.1164, 0.3885], ["O", 0.648, 0.2874, 0.0847], ["La", 0.6545, 0.8627, 0.0662], ["La", 0.4326, 0.0227, 0.8445], ["O", 0.7084, 0.7351, 0.3329], ["Mg", 0.2763, 0.1994, 0.6634], ["O", 0.9172, 0.5774, 0.7936], ["Mg", 0.7257, 0.0363, 0.5965], ["O", 0.1486, 0.7477, 0.7888], ["O", 0.6817, 0.7215, 0.7308], ["O", 0.7206, 0.981, 0.4337], ["O", 0.4284, 0.8707, 0.0351], ["Mg", 0.9533, 0.5108, 0.0754], ["Mg", 0.1715, 0.1167, 0.8701], ["O", 0.8255, 0.627, 0.0862], ["Mg", 0.5521, 0.7326, 0.3787], ["O", 0.6813, 0.1996, 0.6047], ["O", 0.2653, 0.0556, 0.7409], ["O", 0.0053, 0.0918, 0.8842], ["O", 0.1478, 0.2821, 0.2425], ["Mg", 0.4514, 0.4256, 0.674], ["O", 0.7929, 0.0058, 0.7539], ["O", 0.8354, 0.8117, 0.9324], ["O", 0.1599, 0.4192, 0.4411], ["La", 0.7389, 0.7125, 0.5381], ["O", 0.1955, 0.5055, 0.8297], ["O", 0.5368, 0.7855, 0.5367], ["Mg", 0.6214, 0.0589, 0.3224], ["Mg", 0.2678, 0.9147, 0.6497], ["Mg", 0.2037, 0.4473, 0.2748], ["O", 0.3743, 0.3926, 0.3097], ["O", 0.9205, 0.0871, 0.5442], ["Mg", 0.8466, 0.4196, 0.8099], ["Mg", 0.5098, 0.4644, 0.3616], ["Mg", 0.227, 0.5557, 0.508], ["Mg", 0.8141, 0.6432, 0.9167], ["O", 0.2495, 0.2033, 0.5006], ["O", 0.221, 0.792, 0.1608], ["O", 0.2065, 0.6214, 0.3405], ["O", 0.812, 0.8838, 0.1748]]}, "structure_after_r2scan": {"lattice_angstrom": [[11.785, 0.159, 0.288], [0.159, 11.73, -0.139], [0.288, -0.139, 11.999]], "sites_fractional": [["Mg", 0.9355, 0.5379, 0.6423], ["Mg", 0.7376, 0.8537, 0.8075], ["Mg", 0.9801, 0.3295, 0.2329], ["O", 0.5552, 0.005, 0.6462], ["O", 0.6509, 0.3843, 0.3512], ["O", 0.1175, 0.8868, 0.5679], ["La", 0.2451, 0.8273, 0.3986], ["O", 0.3344, 0.9545, 0.5111], ["O", 0.0676, 0.603, 0.5736], ["O", 0.4179, 0.7994, 0.3058], ["Mg", 0.5374, 0.8376, 0.6922], ["Mg", 0.3114, 0.5079, 0.9537], ["O", 0.6231, 0.4332, 0.6861], ["O", 0.2376, 0.0265, 0.291], ["Mg", 0.4955, 0.9509, 0.5053], ["Mg", 0.59, 0.5253, 0.0013], ["Mg", 0.4291, 0.4048, 0.1515], ["O", 0.1142, 0.2623, 0.7117], ["Mg", 0.471, 0.7742, 0.9121], ["O", 0.5924, 0.9172, 0.8777], ["Mg", 0.8342, 0.8528, 0.3243], ["Mg", 0.9141, 0.7633, 0.0849], ["O", 0.8382, 0.552, 0.5073], ["Mg", 0.8826, 0.0382, 0.1546], ["O", 0.7896, 0.2488, 0.8423], ["O", 0.5697, 0.1814, 0.8663], ["O", 0.2833, 0.0094, 0.9717], ["O", 0.5712, 0.013, 0.1783], ["Mg", 0.5143, 0.274, 0.9909], ["O", 0.4504, 0.5932, 0.72], ["O", 0.9047, 0.3716, 0.6526], ["Mg", 0.528, 0.1638, 0.5795], ["O", 0.0136, 0.9104, 0.0588], ["Mg", 0.7119, 0.0914, 0.8711], ["O", 0.9861, 0.9998, 0.3182], ["Mg", 0.7321, 0.2954, 0.236], ["O", 0.9056, 0.2819, 0.3842], ["O", 0.5438, 0.5475, 0.1655], ["O", 0.7817, 0.0492, 0.0097], ["O", 0.2701, 0.4773, 0.1155], ["O", 0.4614, 0.43, 0.976], ["La", 0.9976, 0.6159, 0.3915], ["Mg", 0.2397, 0.2935, 0.095], ["O", 0.7269, 0.4711, 0.9137], ["Mg", 0.6472, 0.2863, 0.7598], ["Mg", 0.0624, 0.8835, 0.2095], ["Mg", 0.9139, 0.9572, 0.938], ["Mg", 0.9844, 0.9413, 0.4947], ["O", 0.4223, 0.2604, 0.6709], ["La", 0.7434, 0.3749, 0.5218], ["La", 0.7184, 0.5588, 0.2456], ["Mg", 0.3239, 0.0875, 0.4191], ["O", 0.3333, 0.676, 0.9484], ["O", 0.2822, 0.7046, 0.5785], ["Mg", 0.6059, 0.5851, 0.7722], ["Mg", 0.1211, 0.3614, 0.8477], ["O", 0.9824, 0.7447, 0.2443], ["O", 0.4963, 0.0987, 0.4266], ["La", 0.0534, 0.2915, 0.5138], ["O", 0.8385, 0.3931, 0.1557], ["O", 0.757, 0.1334, 0.254], ["Mg", 0.6713, 0.1213, 0.114], ["La", 0.9354, 0.1576, 0.7291], ["O", 0.5686, 0.5936, 0.4395], ["O", 0.3875, 0.8383, 0.7738], ["O", 0.3949, 0.2269, 0.0973], ["La", 0.19, 0.8332, 0.9664], ["La", 0.3797, 0.0186, 0.143], ["O", 0.3819, 0.4722, 0.5257], ["Mg", 0.0104, 0.2157, 0.9978], ["Mg", 0.444, 0.639, 0.5615], ["O", 0.961, 0.3722, 0.944], ["O", 0.9825, 0.17, 0.1478], ["O", 0.0409, 0.6458, 0.0207], ["Mg", 0.7796, 0.3394, 0.0023], ["Mg", 0.3078, 0.3477, 0.4431], ["O", 0.6068, 0.6704, 0.9258], ["Mg", 0.1104, 0.643, 0.1677], ["O", 0.1711, 0.2516, 0.9576], ["Mg", 0.0662, 0.6122, 0.8602], ["La", 0.3763, 0.6803, 0.1555], ["O", 0.0326, 0.4982, 0.2203], ["Mg", 0.1165, 0.7412, 0.6378], ["Mg", 0.3069, 0.6726, 0.7701], ["Mg", 0.1019, 0.1244, 0.2542], ["O", 0.9045, 0.7984, 0.467], ["Mg", 0.8591, 0.1129, 0.3873], ["O", 0.6465, 0.2804, 0.0891], ["La", 0.6599, 0.8507, 0.069], ["La", 0.4392, 0.0428, 0.8255], ["O", 0.7053, 0.743, 0.3256], ["Mg", 0.2668, 0.2032, 0.6599], ["O", 0.9144, 0.5758, 0.8004], ["Mg", 0.7364, 0.0412, 0.5969], ["O", 0.146, 0.7461, 0.7944], ["O", 0.6744, 0.7361, 0.7125], ["O", 0.7348, 0.9834, 0.4357], ["O", 0.4521, 0.8379, 0.0661], ["Mg", 0.945, 0.5063, 0.0739], ["Mg", 0.1805, 0.103, 0.8807], ["O", 0.8081, 0.6282, 0.0849], ["Mg", 0.546, 0.741, 0.3743], ["O", 0.6839, 0.2047, 0.6099], ["O", 0.2632, 0.0605, 0.7401], ["O", 0.0153, 0.0808, 0.8862], ["O", 0.1506, 0.2827, 0.2393], ["Mg", 0.4502, 0.4271, 0.6685], ["O", 0.7978, 0.9989, 0.7505], ["O", 0.8302, 0.8078, 0.9297], ["O", 0.1571, 0.4274, 0.4376], ["La", 0.7323, 0.7224, 0.526], ["O", 0.1993, 0.5034, 0.8377], ["O", 0.5303, 0.7933, 0.533], ["Mg", 0.6307, 0.0514, 0.3284], ["Mg", 0.2632, 0.9162, 0.6536], ["Mg", 0.2006, 0.4472, 0.2725], ["O", 0.3754, 0.3999, 0.3054], ["O", 0.9177, 0.0911, 0.5438], ["Mg", 0.8597, 0.4144, 0.8169], ["Mg", 0.4993, 0.4592, 0.3865], ["Mg", 0.2265, 0.5627, 0.5045], ["Mg", 0.7909, 0.6356, 0.9189], ["O", 0.2448, 0.2097, 0.4993], ["O", 0.2036, 0.7927, 0.1619], ["O", 0.2024, 0.6302, 0.3376], ["O", 0.8103, 0.8893, 0.1716]]}, "run_times": ["r²SCAN and HSE06 on the channel's crystal in our DFT code (8 atoms): 8 s on 16 vCPUs (Intel Xeon).", "melt, quench and vibrations of the glass with PET-MAD, 6 runs (126 atoms): 1,002 to 2,464 s each on 4 vCPUs (AMD EPYC, Intel Xeon).", "r²SCAN relaxation of the glass in our DFT code, 6 runs (126 atoms): 178 to 383 s each on 16 vCPUs (AMD EPYC, Intel Xeon).", "levels of the glass in our DFT code, once with HSE06 and twice with dielectric-dependent PBE0, 6 runs (126 atoms): 284 to 640 s each on 16 vCPUs (AMD EPYC, Intel Xeon).", "melt and quench of the insulator on the channel with PET-MAD, 10 runs (285 atoms): 657 to 2,538 s each on 16 vCPUs (AMD EPYC, Intel Xeon).", "r²SCAN relaxation of the stack in our DFT code, 10 runs (381 atoms): 284 to 684 s each on 16 vCPUs (Intel Xeon)."]}